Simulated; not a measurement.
{"series": "Atoms on a site of Sn, beside N on a site of S, in monolayer SnS₂", "what_changes": "what is put in", "about": "These values are gathered from the members' own records, and the series may have further members that aren't given here. A pair of members is compared in the methods that have both. The methods disagree on it if two put it in opposite orders, each by more than any stated margin, and it's otherwise too close to tell if one is within that margin. Signs are counted likewise. A percentage is null where the mean size is within the margin. Agreement between methods doesn't show that they're right.", "quantities": [{"quantity": "the neutral defect's formation energy, with every element from its own phase, in eV", "methods_and_checks": ["Plane-wave DFT, of single defects or pairs in free-standing monolayers, in cells of 72 to 252 sites at Γ, with no spin–orbit coupling. Each charge's lowest shape and spin was searched for, and charged cells are corrected to a lone defect. HSE06, r²SCAN+rVV10 and rev-vdW-DF2 are relaxed on their own lattices. The screened hybrid, whose exact exchange follows the sheet's screening, is a single point on HSE06's structure. X_Y is X on a site of Y, v a vacancy, ad an adatom and i an interstitial. The levels missed their lab check, by about 15% of the gap against 12 that were measured on substrates, and ordered those no better than chance. HSE06's type of doping was right in 24 of 26 cases. No formation energy was checked against a measurement."], "members": [{"member": "In_Sn–N_S", "note": "At the charge 0 the same atoms were 0.6 eV lower as another defect, in HSE06, which isn't counted.", "HSE06": 3.35, "r²SCAN+rVV10": 3.28, "rev-vdW-DF2": 2.99}, {"member": "Sb_Sn–N_S", "HSE06": 3.33, "r²SCAN+rVV10": 3.13, "rev-vdW-DF2": 3.03}], "agreement": {"margin": 0.1, "all methods": {"on_each_member's_sign": {"agree": 2, "disagree": 0}, "on_each_pair's_order": {"agree": 0, "disagree": 0, "too_close_to_tell": 1}}, "r²SCAN+rVV10 against HSE06": {"on_each_member's_sign": {"agree": 2, "disagree": 0}, "on_each_pair's_order": {"agree": 0, "disagree": 0, "too_close_to_tell": 1}, "mean_difference": -0.135, "mean_absolute_difference_as_percent_of_the_mean_size": 4.0, "mean_absolute_difference_in_changes_between_members_as_percent_of_their_mean_size": null}, "rev-vdW-DF2 against HSE06": {"on_each_member's_sign": {"agree": 2, "disagree": 0}, "on_each_pair's_order": {"agree": 0, "disagree": 0, "too_close_to_tell": 1}, "mean_difference": -0.33, "mean_absolute_difference_as_percent_of_the_mean_size": 9.9, "mean_absolute_difference_in_changes_between_members_as_percent_of_their_mean_size": null}}}, {"quantity": "the (+1/0) level, in eV above the middle of each method's own gap", "methods_and_checks": ["Plane-wave DFT, of single defects or pairs in free-standing monolayers, in cells of 72 to 252 sites at Γ, with no spin–orbit coupling. Each charge's lowest shape and spin was searched for, and charged cells are corrected to a lone defect. HSE06, r²SCAN+rVV10 and rev-vdW-DF2 are relaxed on their own lattices. The screened hybrid, whose exact exchange follows the sheet's screening, is a single point on HSE06's structure. X_Y is X on a site of Y, v a vacancy, ad an adatom and i an interstitial. The levels missed their lab check, by about 15% of the gap against 12 that were measured on substrates, and ordered those no better than chance. HSE06's type of doping was right in 24 of 26 cases. No formation energy was checked against a measurement."], "members": [{"member": "In_Sn–N_S", "note": "HSE06's gap is 2.52 eV. At the charge +1 the same atoms were 0.3 eV lower as another defect, in r²SCAN+rVV10's rough search, which isn't counted. At the charge 0 the same atoms were 0.6 eV lower as another defect, in HSE06, which isn't counted.", "HSE06": -0.32, "screened hybrid": -0.31, "r²SCAN+rVV10": -0.4, "rev-vdW-DF2": -0.43}, {"member": "Sb_Sn–N_S", "note": "HSE06's gap is 2.52 eV.", "HSE06": -0.7, "screened hybrid": -0.67, "r²SCAN+rVV10": -0.74, "rev-vdW-DF2": -0.77}], "agreement": {"margin": 0.1, "all methods": {"on_each_member's_sign": {"agree": 2, "disagree": 0}, "on_each_pair's_order": {"agree": 1, "disagree": 0}}, "screened hybrid against HSE06": {"on_each_member's_sign": {"agree": 2, "disagree": 0}, "on_each_pair's_order": {"agree": 1, "disagree": 0}, "mean_difference": 0.02, "mean_absolute_difference_as_percent_of_the_mean_size": 3.9, "mean_absolute_difference_in_changes_between_members_as_percent_of_their_mean_size": 5.3}, "r²SCAN+rVV10 against HSE06": {"on_each_member's_sign": {"agree": 2, "disagree": 0}, "on_each_pair's_order": {"agree": 1, "disagree": 0}, "mean_difference": -0.06, "mean_absolute_difference_as_percent_of_the_mean_size": 11.8, "mean_absolute_difference_in_changes_between_members_as_percent_of_their_mean_size": 10.5}, "rev-vdW-DF2 against HSE06": {"on_each_member's_sign": {"agree": 2, "disagree": 0}, "on_each_pair's_order": {"agree": 1, "disagree": 0}, "mean_difference": -0.09, "mean_absolute_difference_as_percent_of_the_mean_size": 17.6, "mean_absolute_difference_in_changes_between_members_as_percent_of_their_mean_size": 10.5}}}, {"quantity": "the (0/-1) level, in eV above the middle of each method's own gap", "methods_and_checks": ["Plane-wave DFT, of single defects or pairs in free-standing monolayers, in cells of 72 to 252 sites at Γ, with no spin–orbit coupling. Each charge's lowest shape and spin was searched for, and charged cells are corrected to a lone defect. HSE06, r²SCAN+rVV10 and rev-vdW-DF2 are relaxed on their own lattices. The screened hybrid, whose exact exchange follows the sheet's screening, is a single point on HSE06's structure. X_Y is X on a site of Y, v a vacancy, ad an adatom and i an interstitial. The levels missed their lab check, by about 15% of the gap against 12 that were measured on substrates, and ordered those no better than chance. HSE06's type of doping was right in 24 of 26 cases. No formation energy was checked against a measurement."], "members": [{"member": "In_Sn–N_S", "note": "HSE06's gap is 2.52 eV. At the charge 0 the same atoms were 0.6 eV lower as another defect, in HSE06, which isn't counted.", "HSE06": 0.22, "screened hybrid": -0.04, "r²SCAN+rVV10": -0.07, "rev-vdW-DF2": 0.47}, {"member": "Sb_Sn–N_S", "note": "HSE06's gap is 2.52 eV.", "HSE06": 1.11, "screened hybrid": 1.1, "r²SCAN+rVV10": 1.0, "rev-vdW-DF2": 0.84}], "agreement": {"margin": 0.1, "all methods": {"on_each_member's_sign": {"agree": 1, "disagree": 0, "too_close_to_tell": 1}, "on_each_pair's_order": {"agree": 1, "disagree": 0}}, "screened hybrid against HSE06": {"on_each_member's_sign": {"agree": 1, "disagree": 0, "too_close_to_tell": 1}, "on_each_pair's_order": {"agree": 1, "disagree": 0}, "mean_difference": -0.135, "mean_absolute_difference_as_percent_of_the_mean_size": 20.3, "mean_absolute_difference_in_changes_between_members_as_percent_of_their_mean_size": 28.1}, "r²SCAN+rVV10 against HSE06": {"on_each_member's_sign": {"agree": 1, "disagree": 0, "too_close_to_tell": 1}, "on_each_pair's_order": {"agree": 1, "disagree": 0}, "mean_difference": -0.2, "mean_absolute_difference_as_percent_of_the_mean_size": 30.1, "mean_absolute_difference_in_changes_between_members_as_percent_of_their_mean_size": 20.2}, "rev-vdW-DF2 against HSE06": {"on_each_member's_sign": {"agree": 2, "disagree": 0}, "on_each_pair's_order": {"agree": 1, "disagree": 0}, "mean_difference": -0.01, "mean_absolute_difference_as_percent_of_the_mean_size": 39.1, "mean_absolute_difference_in_changes_between_members_as_percent_of_their_mean_size": 58.4}}}]}